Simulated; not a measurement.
{"formula": "Zr2Pd3Au3", "space_group": "R32", "property": "relaxed structure and formation energy", "method": {"name": "r²SCAN", "program": "our DFT code", "known_error": "On alloys and other crystals with few anions or none in our tests, it missed measured formation enthalpies by 0.05 eV per atom and volumes by 1.5% on average. Its competing phases and elements may have used any of our builds. Put on one zero, their energies agreed within 0.13 meV per atom in nine of ten, but about one magnetic run in fifty ended in another state."}, "notes": ["A learned potential took the relaxation's first steps, and DFT finished it. No distortion of lower symmetry was looked for, except any that an order of spins or orbitals brings, so the crystal may be unstable against one.", "The values with spin–orbit coupling rest on a further run, with no atom moved. All the others leave it out. In our tests on six compounds, our DFT code and VASP differed by 0.01 eV per atom on average in the coupling's effect on the formation energy.", "The hull is built from a list of measured and predicted phases of these elements, in the same method. Most of those were relaxed by a learned potential and then loosely by DFT, which in a few left the potential's cell as it was.", "In our tests the cohesive energies of 22 transition metals missed by 0.4 eV per atom on average, and a compound carries its elements' errors in proportion.", "The states at the Fermi level are averaged over about 0.1 eV.", "The formation energy is relative to ω-Zr (lower in r²SCAN than its usual form), fcc Pd (ferromagnetic in r²SCAN, unlike the real metal; the moments lower that metal by about 10 meV per Pd atom) and fcc Au.", "Our list of phases has no other structure of this formula, so none was compared."], "values": {"formation_energy_eV_per_atom": -0.672, "energy_above_hull_meV_per_atom": 38, "cohesive_energy_eV_per_atom": 4.92, "band_gap_eV": 0.0, "states_at_fermi_level_per_eV_per_atom": 0.36, "unenhanced_sommerfeld_coefficient_mJ_per_K2_per_mol_of_atoms": 0.85, "density_g_per_cm3": 12.99, "volume_Å3_per_atom": 17.46, "magnetic_order": "none", "formation_energy_with_spin_orbit_eV_per_atom": -0.684, "band_gap_with_spin_orbit_eV": 0.0, "states_at_fermi_level_with_spin_orbit_per_eV_per_atom": 0.37, "dimensions_of_bonding": 3, "is_polar": false, "nearest_neighbours_Å": {"Pd–Au": 2.59, "Zr–Pd": 2.88}, "neighbours": {"Zr": "6 Pd (3 at 2.88 and 3 at 2.91 Å) and 6 Au (3 at 2.89 and 3 at 2.93 Å) [icosahedron]", "Pd": "6 Au (2 at 2.59, 2 at 3.16 and 2 at 3.19 Å), 4 Zr (2 at 2.88 and 2 at 2.91 Å) and 4 Pd (2 at 3.17 and 2 at 3.18 Å)", "Au": "6 Pd (2 at 2.59, 2 at 3.16 and 2 at 3.19 Å), 4 Zr (2 at 2.89 and 2 at 2.93 Å) and 4 Au (2 at 3.15 and 2 at 3.22 Å)"}, "lowest_mixture_of_other_formulas": [{"formula": "ZrPdAu2", "space_group": "Pmmn", "share_of_atoms": 0.75, "formation_energy_eV_per_atom": -0.665, "structure_is_from": "OQMD"}, {"formula": "ZrPd3", "space_group": "P6_3/mmc", "share_of_atoms": 0.25, "formation_energy_eV_per_atom": -0.847, "structure_is_from": "the Materials Project"}], "energy_above_that_mixture_meV_per_atom": 38}, "structure": {"cell": {"a": 7.352, "c": 8.954}, "sites": [["Zr", "6c", 0, 0, 0.2477], ["Pd", "9d", 0.2495, 0, 0], ["Au", "9e", 0.747, 0, 0.5]], "relaxed_in": "r²SCAN", "before_relaxation": {"source": "a calculated one from the Alexandria database", "space_group": "R32", "cell": {"a": 7.41, "c": 9.04}, "sites": [["Zr", "6c", 0, 0, 0.2468], ["Pd", "9d", 0.2499, 0, 0], ["Au", "9e", 0.748, 0, 0.5]]}}, "notes_on_the_results": {"notes": ["No lower state came from starting with parallel spins."]}, "run_times": {"relaxation_and_ground_state": ["The learned potential PET-MAD, first guess at the structure, which DFT may not use (8 atoms): 11 s on 4 vCPUs (AMD EPYC).", "Our DFT code, r²SCAN single point, 5 runs (8 atoms): from 9 s (256 k-points, light settings) to 18 s (686 k-points) on 4 vCPUs (AMD EPYC), summing to 65 s.", "Our DFT code, r²SCAN relaxation (8 atoms, 250 k-points, 5 steps): 24 s on 4 vCPUs (AMD EPYC).", "Our DFT code, r²SCAN single point with band energies (8 atoms, 500 k-points, bands at 182 k-points): 12 s on 16 vCPUs (AMD EPYC).", "Our DFT code, r²SCAN single point with density of states (8 atoms, 128 k-points, 1,024-point k-mesh for the density of states): 28 s on 4 vCPUs (AMD EPYC).", "Our DFT code, r²SCAN+SOC single point with density of states (8 atoms, 128 k-points, 1,024-point k-mesh for the density of states): 29 s on 16 vCPUs (AMD EPYC).", "Together these used 19 vCPU-minutes."]}}